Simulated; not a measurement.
{"formula": "Sc2ZrGa", "space_group": "P4/mmm", "property": "relaxed structure and formation energy", "method": {"name": "r²SCAN", "program": "dft", "known_error": "On alloys and other crystals with few anions or none in our tests, it missed measured formation enthalpies by 0.05 eV per atom and volumes by 1.5% on average. Its competing phases and elements may have used any of our builds. Put on one zero, their energies agreed within 0.13 meV per atom in nine of ten, but about one magnetic run in fifty ended in another state."}, "notes": ["A learned potential took the relaxation's first steps, and DFT finished it. No distortion of lower symmetry was looked for, except any that an order of spins or orbitals brings, so the crystal may be unstable against one.", "The hull is built from a list of measured and predicted phases of these elements, in the same method. Most of those were relaxed by a learned potential and then loosely by DFT, which in a few left the potential's cell as it was.", "In our tests the cohesive energies of 22 transition metals missed by 0.4 eV per atom on average, and a compound carries its elements' errors in proportion.", "The states at the Fermi level are averaged over about 0.1 eV.", "The formation energy is relative to hcp Sc (ferromagnetic in r²SCAN, unlike the real metal; the moments lower that metal by about 40 meV per Sc atom), ω-Zr (lower in r²SCAN than its usual form) and α-Ga.", "Our list of phases has no other structure of this formula, so none was compared."], "values": {"formation_energy_eV_per_atom": -0.337, "energy_above_hull_meV_per_atom": 75, "cohesive_energy_eV_per_atom": 4.48, "band_gap_eV": 0.0, "states_at_fermi_level_per_eV_per_atom": 0.84, "unenhanced_sommerfeld_coefficient_mJ_per_K2_per_mol_of_atoms": 1.97, "density_g_per_cm3": 4.88, "volume_Å3_per_atom": 21.34, "magnetic_order": "none", "dimensions_of_bonding": 3, "is_polar": false, "nearest_neighbours_Å": {"Sc–Ga": 2.91, "Sc–Zr": 3.21}, "neighbours": {"Sc": "4 Ga at 2.91 Å, 4 Zr at 3.21 Å and 5 Sc (4 at 3.27 and 1 at 3.54 Å)", "Zr": "8 Sc at 3.21 Å and 4 Zr at 3.27 Å [cuboctahedron]", "Ga": "8 Sc at 2.91 Å and 4 Ga at 3.27 Å"}, "shortest_distances_of_other_pairs_Å": {"Zr–Ga": 4.0}, "lowest_mixture_of_other_formulas": [{"formula": "Sc2Ga", "space_group": "P6_3/mmc", "share_of_atoms": 0.708, "formation_energy_eV_per_atom": -0.543, "structure_is_by_analogy": true}, {"formula": "ScZr8", "space_group": "P6/mmm", "share_of_atoms": 0.25, "formation_energy_eV_per_atom": -0.02, "structure_is_by_analogy": true}, {"formula": "Zr2Ga", "space_group": "I4/mcm", "share_of_atoms": 0.042, "formation_energy_eV_per_atom": -0.53, "structure_is_from": "the Materials Project"}], "energy_above_that_mixture_meV_per_atom": 75}, "structure": {"cell": {"a": 3.268, "c": 7.993}, "sites": [["Sc", "2g", 0, 0, 0.2783], ["Zr", "1c", 0.5, 0.5, 0], ["Ga", "1d", 0.5, 0.5, 0.5]], "relaxed_in": "r²SCAN", "before_relaxation": {"source": "a calculated one from the Alexandria database", "space_group": "P4/mmm", "cell": {"a": 3.264, "c": 8.005}, "sites": [["Sc", "2g", 0, 0, 0.2746], ["Zr", "1c", 0.5, 0.5, 0], ["Ga", "1d", 0.5, 0.5, 0.5]]}}, "notes_on_the_results": {"notes": ["No lower state came from starting with parallel or opposed spins. The first, coarse run had moments, which died in the relaxation."]}, "run_times": {"relaxation_and_ground_state": ["The learned potential PET-MAD, first guess at the structure, which DFT may not use (4 atoms): 10 s on 4 vCPUs (AMD EPYC).", "r²SCAN single point, 11 runs: from 5 s (4 atoms, 384 k-points, light settings) to 25 s (8 atoms, 256 k-points, spin-polarised, light settings) on 4 vCPUs (AMD EPYC), summing to 2.0 min.", "r²SCAN relaxation, 2 runs (4 atoms, 432 k-points, spin-polarised, 5 steps): 17 to 20 s each on 4 vCPUs (AMD EPYC).", "r²SCAN relaxation (4 atoms, 2,400 k-points, 4 steps): 10 s on 16 vCPUs (AMD EPYC).", "r²SCAN single point with band energies (4 atoms, 576 k-points, bands at 228 k-points): 10 s on 4 vCPUs (AMD EPYC).", "Together these used 15 vCPU-minutes."]}}